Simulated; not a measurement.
{"formula": "Ag2MnSiS4", "space_group": "I-42m", "property": "magnetocrystalline anisotropy and orbital moments", "method": {"name": "r²SCAN with spin–orbit coupling, in the projected form, by second variation", "program": "dft", "known_error": "On insulators with first-row d³ or high-spin d⁵ ions in our tests, it missed the measured anisotropy by up to 0.35 meV per magnetic atom. On eight of those in the DFT code, second variation missed by up to 0.13 meV, which was half of that crystal's measured value, and gave the wrong sign for one with a tiny anisotropy. r²SCAN has no unique form for spins that can tilt. On 60 random magnets with small cells, in the DFT code but with older PAW data and coarser k-meshes, the spin–orbit part in its multicollinear form, which we trust less, differed from the projected form's by a median of 21%, and had the other sign for 6. In the projected form, second variation came within 10% of self-consistent runs for 56 of the 58 of those that had both."}, "notes": ["In the calculated order, spins are opposed in half of the Mn–Mn pairs at 5.42 Å and in half at 6.98 Å. The real crystal's pattern can be another.", "The anisotropy is for 0 K, and includes the dipolar energy. We haven't tested the orbital moments against measurements.", "The remaining notes are on the crystal's structure and ground state.", "r²SCAN can choose the wrong magnetic order, or give one to a crystal that really has none."], "caution": "Some of these results are doubtful; see the notes after them.", "values": {"anisotropy_constant_MJ_per_m3": 0.018, "anisotropy_energy_meV_per_magnetic_atom": 0.019, "easy_axis": "a", "hard_axis": "[0 1 −0.19]", "direction_is_clear_of_the_known_error": false, "orbital_moments_μB": {"spins along a": {"Mn": 0.003}, "spins along [0 0.90 1]": {"Mn": 0.005}}}, "structure": {"cell": {"a": 5.419, "c": 11.663}, "sites": [["Ag", "4d", 0, 0.5, 0.25], ["Mn", "2a", 0, 0, 0], ["Si", "2b", 0, 0, 0.5], ["S", "8i", 0.2265, 0.2265, 0.3927]], "relaxed_in": "r²SCAN", "starting_structure": "a calculated one from the Alexandria database"}, "ground_state": {"method": "r²SCAN", "program": "dft", "energy_above_hull_meV_per_atom": 10, "magnetic_order": "antiferromagnetic"}, "notes_on_the_results": {"notes": ["Spin–orbit coupling is added to the collinear state by second variation. In r²SCAN the spin moments within atomic spheres are Mn ±4.23 μB. Without spin–orbit coupling, and on a rough k-mesh, the gap is about 1.9 eV.", "The easiest direction comes out as a. Spins along [0 0.90 1] cost 0.0195 meV per magnetic atom more, and along [0 1 −0.19], the hardest, 0.0479. The barrier between the first two is K = 0.0182 MJ/m³, to within about 0.0001 from the k-points and their smearing. K is less than semilocal functionals usually miss by in an insulator, so which direction is easier isn't settled. The order has less symmetry than the crystal, and this is for the domain whose spins are reversed by the shortest step along b and kept by that along a.", "In meV per magnetic atom, the energy along [0 0.90 1] less that along a is made of +0.0061 from spin–orbit coupling in second variation and +0.0134 from the dipolar fields between the atoms (without a sample's shape). Half the change in each element's spin–orbit energy is Ag +0.0215, Mn +0.0074, Si −0.0010, S −0.0212. That splits what two elements cause together equally between them, and would add up to the first part if second order were exact.", "Orbital moments are means over a site's atoms, projected on orthogonalised (Löwdin) atomic orbitals, in second variation, and positive where parallel to the atom's spin.", "The elements' parts nearly cancel, so second variation may be far off a self-consistent result.", "The dipolar part is summed over the spin density of the run without spin–orbit coupling. It leaves out each atom's field on itself, taking an atom to be all the points that lie nearest to it. With touching spheres as the atoms, it would be +0.0087 meV per magnetic atom, in place of +0.0134.", "In its projected form, r²SCAN sees the spin density only along the direction that is being tested, so a tilt of the spins away from that direction has no exchange field.", "The finest k-mesh has 240 points, with a smearing of 0.05 eV. The directions are compared by their free energies at that smearing. The PAW data and the cutoff, of 528 eV, are the defaults of the DFT code.", "The remaining notes are on the crystal's structure and ground state.", "Without a U, the gap in r²SCAN of a compound with moments on an open d shell can be several times too narrow."]}, "run_times": {"this_property": ["r²SCAN single point (16 atoms, 30 k-points, spin-polarised): 30 s on 4 vCPUs (Intel Xeon).", "NumPy and SciPy, dipolar sum over the spin density: 12 s on 4 vCPUs (Intel Xeon).", "r²SCAN single point with force-theorem magnetic anisotropy, continued from the converged state, 2 runs (16 atoms, 30 k-points, spin-polarised): 86 s and 4.8 min (240-point k-mesh for the non-self-consistent bands) on 4 vCPUs (Intel Xeon).", "Together these used 28 vCPU-minutes."]}}